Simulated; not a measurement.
{"formula": "Mo12Al3Si", "space_group": "Pmmm", "property": "orbital make-up of the electronic states", "method": {"name": "r²SCAN, with Löwdin's projections of the states", "program": "our DFT code", "known_error": "In our tests on 61 crystals, our DFT code and VASP agreed within 0.05 eV on a centre and 1 point on a share nine times in ten, but another choice of orbitals often changes a share by 10 to 60% of itself, and typically moves a centre by 0.1 eV, or by 0.3 for an early metal's d and 0.7 for a metal's p."}, "notes": ["Our DFT code projects the states on free atoms' orbitals, made orthogonal by Löwdin's method, and our own script averages over energy, so counts and shares are approximate.", "A shell's centre is the mean energy of the middle 80% of its filled states, over all its element's atoms, and its marks are the means around their 10% and 90% points. Its count includes its share of the bonds, so a formally empty shell has one too.", "Energies are from the Fermi level, and states are counted down to −17 eV. A shell may have gaps between its marks, so its centre is a mean and needn't be a level. Weight in a distant band can pull a mark far out, and the centre too.", "Densities of states are of both spins, and are converged to about 5%, except beside narrow peaks and in dips. Those at the Fermi level are averaged over about 0.1 eV, so beside a steep edge they take in its tail.", "The rest of the states lies in shells that aren't named, such as most elements' outer s, or in no orbital, as between the atoms. Most metals' empty p shells aren't projected on, so their neighbours' counts and shares take in part of that weight."], "values": {"filled_shells": {"Mo 4d": {"electrons_per_atom": 5.3, "centre_eV": -2.79, "lower_mark_eV": -5.0, "upper_mark_eV": -1.0}, "Al 3p": {"electrons_per_atom": 2.2, "centre_eV": -3.29, "lower_mark_eV": -5.3, "upper_mark_eV": -1.2}, "Si 3p": {"electrons_per_atom": 2.8, "centre_eV": -4.24, "lower_mark_eV": -5.7, "upper_mark_eV": -1.6}}, "states_at_the_fermi_level_per_eV_per_atom": 0.5, "mean_states_per_eV_per_atom_in_ranges_from_the_fermi_level": {"−1.5 to 0 eV": 0.72, "−0.3 to 0 eV": 0.44, "0 to 0.3 eV": 0.5, "0 to 1.5 eV": 0.59}, "shares_at_the_fermi_level_percent": {"Mo 4d": 86, "Al 3p": 7, "Si 3p": 2, "the rest": 6}, "states_at_the_fermi_level_per_eV_per_atom_of_its_element": {"Mo 4d": 0.57, "Al 3p": 0.18, "Si 3p": 0.17}}, "structure": {"cell": {"a": 4.932, "b": 4.932, "c": 9.86}, "sites": [["Mo", "2i", 0.2505, 0, 0], ["Mo", "2j", 0.2513, 0, 0.5], ["Mo", "2r", 0, 0.5, 0.1248], ["Mo", "2r", 0, 0.5, 0.3761], ["Mo", "4v", 0.5, 0.2508, 0.2523], ["Al", "1f", 0.5, 0.5, 0], ["Al", "2q", 0, 0, 0.25], ["Si", "1h", 0.5, 0.5, 0.5]], "relaxed_in": "r²SCAN", "starting_structure": "a calculated one from the Materials Project"}, "ground_state": {"method": "r²SCAN", "program": "our DFT code", "energy_above_hull_meV_per_atom": 1, "magnetic_order": "none"}, "notes_on_the_results": {"notes": ["Within 1.5 eV of the Fermi level the density of states, per eV and atom and averaged over about 0.1 eV, is highest (1.49) at −1.15 eV. It stays above half of that from −1.98 to −0.88 eV, which reaches beyond those 1.5 eV. Within 1.5 eV of the Fermi level it is lowest (0.25) at −0.65 eV."]}, "run_times": {"this_property": ["Our DFT code, r²SCAN single point with density of states (16 atoms, 196 k-points, 1,183-point k-mesh for the density of states): 34 s on 16 vCPUs (AMD EPYC)."]}}